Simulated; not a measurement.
{"formula": "Cs3Sn2I5Cl2", "space_group": "I4/mmm", "property": "orbital make-up of the electronic states", "method": {"name": "r²SCAN+rVV10, with Löwdin's projections of the states", "program": "our DFT code", "known_error": "In our tests on 61 crystals, our DFT code and VASP agreed within 0.05 eV on a centre and 1 point on a share nine times in ten, but another choice of orbitals often changes a share by 10 to 60% of itself, and typically moves a centre by 0.1 eV, or by 0.3 for an early metal's d and 0.7 for a metal's p."}, "notes": ["Our DFT code projects the states on free atoms' orbitals, made orthogonal by Löwdin's method, and our own script averages over energy, so counts and shares are approximate.", "A shell's centre is the mean energy of the middle 80% of its filled states, over all its element's atoms, and its marks are the means around their 10% and 90% points. Its count includes its share of the bonds, so a formally empty shell has one too.", "Energies are from the valence-band top, and states are counted down to −17 eV. A shell may have gaps between its marks, so its centre is a mean and needn't be a level. Weight in a distant band can pull a mark far out, and the centre too.", "The shares of the highest filled and the lowest empty state are means over any states that are degenerate with them. Those within 0.3 eV can differ, since a flatter band nearby can outweigh that state.", "The rest of the states lies in shells that aren't named, such as most elements' outer s, or in no orbital, as between the atoms. Most metals' empty p shells aren't projected on, so their neighbours' counts and shares take in part of that weight.", "The empty d shell of Cs isn't projected on, so the other atoms' shares take in part of that weight.", "These states are calculated without spin–orbit coupling, which would split Cs 5p, I 5p and Sn 5p.", "The remaining notes are on the crystal's structure and ground state.", "With spin–orbit coupling a gap in r²SCAN+rVV10 is usually too narrow, so it needn't be nearer the real one than the gap without."], "caution": "The crystal's structure or ground state is in some doubt; see the notes after the results.", "structure": {"cell": {"a": 6.18, "c": 29.297}, "sites": [["Cs", "2a", 0, 0, 0], ["Cs", "4e", 0, 0, 0.1853], ["Sn", "4e", 0, 0, 0.3908], ["I", "2b", 0, 0, 0.5], ["I", "8g", 0, 0.5, 0.1032], ["Cl", "4e", 0, 0, 0.2995]], "relaxed_in": "r²SCAN+rVV10", "starting_structure": "a calculated one from the Alexandria database"}, "values": {"filled_shells": {"Cs 5p": {"electrons_per_atom": 6.0, "centre_eV": -9.24, "lower_mark_eV": -9.3, "upper_mark_eV": -9.2}, "Sn 5s": {"electrons_per_atom": 1.9, "centre_eV": -6.21, "lower_mark_eV": -9.5, "upper_mark_eV": -1.2}, "Sn 5p": {"electrons_per_atom": 1.7, "centre_eV": null, "lower_mark_eV": null, "upper_mark_eV": -2.2}, "I 5p": {"electrons_per_atom": 5.4, "centre_eV": -2.89, "lower_mark_eV": -4.7, "upper_mark_eV": -1.9}, "Cl 3p": {"electrons_per_atom": 5.6, "centre_eV": -3.56, "lower_mark_eV": -4.8, "upper_mark_eV": -2.7}}, "shares_within_0.3_eV_of_the_valence_band_top_percent": {"I 5p": 40, "Sn 5s": 32, "Sn 5p": 14, "Cl 3p": 9, "the rest": 4}, "shares_within_0.3_eV_of_the_conduction_band_bottom_percent": {"Sn 5p": 78, "I 5p": 5, "Cl 3p": 2, "Sn 5s": 1, "the rest": 14}, "shares_of_the_highest_filled_state_percent": {"I 5p": 50, "Sn 5s": 38, "Cl 3p": 9, "Sn 5p": 1, "the rest": 2}, "shares_of_the_lowest_empty_state_percent": {"Sn 5p": 82, "Cl 3p": 2, "the rest": 16}}, "ground_state": {"method": "r²SCAN+rVV10", "program": "our DFT code", "energy_above_hull_meV_per_atom": 64, "magnetic_order": "none"}, "notes_on_the_results": {"notes": ["Part of Sn 5p lies far down, among the s bands, which pull its lower mark down to −13.6 eV, and can pull its centre too, which comes out at −5.26 eV, so neither is given as a value.", "The highest energy at which Cs 5p holds most of the states is −9.16 eV, and the next band begins 0.70 eV above that.", "The remaining notes are on the crystal's structure and ground state.", "At its size, the gap in r²SCAN+rVV10 is typically 20 to 40% too narrow, by our tests, and can be under half the real one."]}, "run_times": {"this_property": ["Our DFT code, r²SCAN+rVV10 single point with density of states (12 atoms, 5×5×5 k-mesh, 9×9×9 k-mesh for the density of states): 69 s on 16 vCPUs (Intel Xeon)."]}}